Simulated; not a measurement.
{"formula": "Ba2YGaTe5", "space_group": "Cmc2_1", "property": "the gap and the moments in HISS, a hybrid with two range separations", "method": {"name": "a middle-range hybrid, starting from the crystal as relaxed in r²SCAN+rVV10", "program": "dft", "run_in": "HISS", "in_general": "HISS has exact exchange only at middle range (Lucero et al., 2012). Spin–orbit coupling and zero-point motion are left out. Allowing for those, in our tests it usually beat HSE06 in main-group semiconductors above 1.5 eV (tetrahedral ones mostly within 0.3), copper and silver halides, and wide-gap ionic crystals, though there it stays too narrow. Narrower gaps were too wide, and transition-metal oxides' by up to 3 eV. The DFT code gives the levels and the moments, and our own scripts find the band edges among them.", "caveats": ["Spin–orbit coupling, which is left out, may narrow this gap. In our tests on 257 tellurides, pooled over methods from PBE and r²SCAN to hybrids and G₀W₀, it took 0.2 eV off the gap in the median, and up to 0.6.", "The authors of HISS fitted its three parameters partly to the band gaps of a small set of solids, and this crystal may have been among them."]}, "notes": ["The DFT code calculated the crystal as relaxed in r²SCAN+rVV10, with no atom moved, in HISS, which has exact exchange only at middle range, on PBE: at most 36%, where two electrons are 0.8 Å apart, and none where they meet or are far apart."], "structure": {"cell": {"a": 4.467, "b": 20.16, "c": 14.149}, "sites": [["Ba", "4a", 0, 0.1215, 0], ["Ba", "4a", 0, 0.1268, 0.3612], ["Y", "4a", 0, 0.204, 0.6625], ["Ga", "4a", 0, 0.4405, 0.2609], ["Te", "4a", 0, 0.0439, 0.653], ["Te", "4a", 0, 0.2969, 0.0175], ["Te", "4a", 0, 0.3126, 0.3168], ["Te", "4a", 0, 0.3518, 0.6795], ["Te", "4a", 0, 0.4984, 0.9207]], "relaxed_in": "r²SCAN+rVV10", "starting_structure": "a measured one from the Crystallography Open Database"}, "values": {"band_gap_by_HISS_in_eV": 1.3, "excess_of_the_least_direct_gap_over_the_band_gap_by_HISS_in_eV": 0}, "notes_on_the_results": {"notes": ["Band gap (HISS): 1.30 eV, direct, at Γ. Spin–orbit coupling, which is left out, may narrow this gap. In our tests on 257 tellurides, pooled over methods from PBE and r²SCAN to hybrids and G₀W₀, it took 0.2 eV off the gap in the median, and up to 0.6. r²SCAN+rVV10's own gap is 0.70 eV, and direct."]}, "run_times": {"this_calculation": ["HISS single point with band energies (18 atoms, 24 k-points, bands at 3 k-points): 5.0 min on 32 vCPUs (Intel Xeon)."]}}